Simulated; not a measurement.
{"formula": "Sc3InN", "space_group": "Pm-3m", "property": "dilute substitutional solute", "of": {"solute": "Si"}, "method": {"name": "r²SCAN supercell, relaxed in a fixed cell and corrected for its strain", "program": "dft", "known_error": "In pure non-magnetic metals, plain r²SCAN missed 22 measured heats of solution by 0.13 eV on average and up to 0.5, 32 changes of volume by 0.6 Å³ and up to 3.8, with transition metals' the worst, and 18 bindings with a vacancy by 0.07 eV and up to 0.2, and all three heats at saturation were 0.3 to 0.7 eV too high; no compound was checked."}, "notes": ["One atom of Si took the place of one of In or N or Sc in a supercell of 50 atoms that repeats every 10.0 Å, and the atoms were relaxed in the fixed cell. Each of three unlike sites was calculated.", "Only the kinds of vacancy beside the solute were calculated, and the host's commonest may be another."], "values": {"replaces": "In", "heat_of_solution_from_its_element_eV": -1.74, "chemical_potential_of_the_replaced_atom_for_that_heat_from_its_element_eV": -1.95, "heat_of_solution_at_saturation_eV": 0.42, "change_of_volume_Å3_per_solute_atom": -7.8, "strongest_binding_with_a_neighbouring_vacancy_that_is_not_rare_at_that_chemical_potential_eV": 0.21, "that_vacancy_is_of": "Sc"}, "structure": {"cell": {"a": 4.455}, "sites": [["Sc", "3c", 0, 0.5, 0.5], ["In", "1a", 0, 0, 0], ["N", "1b", 0.5, 0.5, 0.5]], "relaxed_in": "r²SCAN", "starting_structure": "a measured one from the Crystallography Open Database"}, "ground_state": {"method": "r²SCAN", "program": "dft", "energy_above_hull_meV_per_atom": 0, "magnetic_order": "none"}, "notes_on_the_results": {"notes": ["Its heat of solution on In is −1.74 eV, counted from Si (space group Fd-3m), so dissolving it gives off heat. That is for the growth of the host that favours the solute most, with a chemical potential, counted from the element at 0 K, of −1.95 eV for In, in equilibrium with elemental Sc and solid Sc₆N₅ from Alexandria. The heat would be 0.32 eV on N and 2.63 eV on Sc, in the growth that favours each. So those differences needn't be site preferences. The Si prefers the site of In to that of N by 2.48 eV where the host is grown poorest in In, the site of In to that of N by 1.63 eV where it is poorest in N, and the site of In to that of N by 1.70 eV where it is poorest in Sc. At saturation the heat on In is 0.42 eV, with chemical potentials, counted from the elements at 0 K, of −2.16 eV for Si and −1.95 eV for In, in equilibrium with elemental Sc, solid Sc₆N₅ from Alexandria and solid Sc₅Si₃ from the Materials Project. That heat depends on how stable solid Sc₆N₅ really is, for which only a predicted structure was used. The higher the heat at saturation, the less dissolves.", "With the Si on In, relaxing moves the nearest atoms: 12 Sc by 0.05 Å inwards. The Si stays on the site, and as nearest neighbours has 12 Sc at 3.10 Å. By the cell's stress and the host's bulk modulus, each atom of Si would shrink the crystal by 7.8 Å³, or 44% of a mean atom's volume. For the fixed cell's strain, 0.02 eV has been taken off its energy there. This state has no moments, and no run started with one on the solute.", "On N the Si would change the volume by +29.8 Å³, and has 6 Sc at 2.42 Å. On Sc it would change the volume by +1.5 Å³, and has 2 N at 1.84 to 2.84 Å and 1 Sc at 2.83 Å.", "Its binding energy with a vacancy of Sc at 3.15 Å is 0.21 eV, so they attract. There the Si, which is on In, moves 0.09 Å away from the empty site. With other neighbours it is 0.13 eV for In at 4.45 Å. Each is counted from the solute and the vacancy in cells of their own, with every cell corrected for its strain. A lone vacancy takes 2.12 eV on Sc and 2.59 eV on In, in the growth for which the heat of solution is given. A kind that takes over 0.3 eV more than the cheapest is rare, and its binding doesn't count.", "No site between the atoms was calculated. Each cell was relaxed again after the Si, or a lone vacancy's neighbour, had been pushed 0.3 Å off its place, so that no symmetry could hold it. That lowered the cell's energy by 0.28 eV for the lone Si on Sc, and the results above are for that form. A lower form may still have been missed. Zero-point motion and the entropy of vibrations are left out."]}, "run_times": {"this_property": ["Choice of a supercell: 3 s on 16 vCPUs (AMD EPYC).", "r²SCAN single point, 3 runs (5 atoms, 1,800 k-points): 41 to 53 s each on 4 vCPUs (AMD EPYC), summing to 2.3 min.", "r²SCAN single point, 16 runs: from 50 s (49 atoms, 3×3×3 k-mesh, spin-polarised) to 15 min (49 atoms, 180 k-points, spin-polarised) on 16 vCPUs (AMD EPYC), summing to 53 min.", "r²SCAN relaxation in a fixed cell, 24 runs (3×3×3 k-mesh): from 28 s (50 atoms, 4 steps) to 5.1 min (49 atoms, spin-polarised, 5 steps) on 16 vCPUs (AMD EPYC), summing to 32 min.", "Together these used 23 vCPU-hours.", "Its runs, timed or not, include those on the perfect crystal, but not any shared ones behind its elements' energies and its competing phases."]}}